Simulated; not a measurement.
{"formula": "Ag6Au2Zn", "space_group": "C2/m", "property": "Bader charges", "method": {"name": "r²SCAN, with Bader's analysis of the density", "program": "our DFT code", "known_error": "In our tests on over 100 crystals, our DFT code's and VASP's mean charges of an element differed by 0.01 e in the median, and by about 0.3 e at most, in perchlorates, where our DFT code's match a calculation with all the electrons."}, "notes": ["Sites are numbered by element in the order of the structure's list, and are given only where an element's atoms differ by 0.05 e or more.", "A Bader charge is not an oxidation state: in a salt it's usually smaller, and in an alloy it also counts how the atoms share the space.", "Our own script averages the atoms' charges, and gives any maximum of the density on a bond between two like atoms of a non-metal or metalloid to those atoms.", "Electrons between the atoms, as in an electride, count as an atom's unless the density has a maximum there.", "The values leave out spin–orbit coupling."], "structure": {"cell": {"a": 7.419, "b": 14.349, "c": 2.948, "beta": 100.66}, "sites": [["Ag", "4i", 0.3286, 0, 0.1708], ["Ag", "8j", 0.1628, 0.3309, 0.3196], ["Au", "4g", 0, 0.1521, 0], ["Zn", "2c", 0, 0, 0.5]], "relaxed_in": "r²SCAN", "starting_structure": "a calculated one from the Alexandria database"}, "values": {"mean_charges_e": {"Ag": 0.05, "Au": -0.41, "Zn": 0.51}, "charges_of_unlike_sites_e": {"Ag1": -0.02, "Ag2": 0.09}, "mean_basin_volumes_Å3": {"Ag": 17.0, "Au": 20.0, "Zn": 12.2}}, "ground_state": {"method": "r²SCAN", "program": "our DFT code", "energy_above_hull_meV_per_atom": 45, "magnetic_order": "none"}, "run_times": {"this_property": ["Our DFT code, r²SCAN single point with Bader charges (9 atoms, 648 k-points): 19 s on 16 vCPUs (AMD EPYC)."]}}